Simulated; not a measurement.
{"material": "Ni₁₃In₉ with Bi on 2 of 9 In sites", "family": "alloyed compounds of solder joints and wire bonds", "design": {"compound": "Ni13In9", "pad_additive": "none", "pad_percent": 50, "solder_additive": "Bi", "solder_percent": 20}, "formula": "Ni13In7Bi2", "started_from": "a structure of the plain compound from a list of calculated crystals, which a learned potential may have relaxed", "space_group_of_that_start": "C2/m", "method": "r²SCAN, at 0 K, with the cell and atoms relaxed and without spin–orbit coupling", "check_against_measurements": {"summary": "For plain compounds the change of volume passed its check against diffraction, where differences between two missed by 1.6 percentage points (root mean square, 106 crystals), or 2.1 for those of Fe and Co (19). So did an additive's effect on it in alloys without Fe or Co, missing by 0.8 in 10 series. The heat was compared with calorimetry on 52 crystals, and on 11 additions, whose effects it missed by 3.7 kJ for each mole of atoms, against a bar of 2.5, and the energy above rivals is unchecked.", "properties": {"change of volume": {"bar": "missed, with an error in an additive's effect of 1.01 percentage points in alloys with Fe or Co, the only ones that missed, against a bar of 1 and 1.7 for predicting no change", "least_change_taken_as_resolved": "2.2 percentage points"}, "heat of reaction": {"bar": "missed, with an error in a change of 11 kJ for each mole of atoms, against a bar of 8 and 27 for predicting no change", "least_change_taken_as_resolved": "11.1 kJ/mol of atoms"}}}, "warnings": "The compound is in the lowest of the ordered structures that were tried, which isn't always the one that is known, and it may form only when hot or under pressure. Most measured compounds of Cu, Ni, Fe and Co give out more heat than is calculated, so a positive heat needn't mean that one doesn't form. The rivals are the elements and a list of binary compounds, calculated in the same way, with no solid solutions or ternary compounds. Phonons aren't tested.", "volume_change_on_forming_from_the_solid_elements_percent": -17.07, "heat_of_formation_kJ_per_mole_of_atoms": -5.18, "energy_above_its_rivals_kJ_per_mole_of_atoms": 8.47, "rivals_lowest_mixture_by_shares_of_the_atoms": {"Ni": 0.273, "Bi": 0.091, "NiIn": 0.636}, "largest_move_of_an_atom_on_relaxing_angstrom": 0.08, "largest_strain_of_the_cells_shape_percent": 0.7, "passes_the_test_of_stability": true, "test_of_stability": "On relaxing, no atom moves by over 0.6 Å and the cell's shape strains by at most 12%. The crystal also lies at most 5 kJ for each mole of atoms above its rivals, or, if the compound without additives already lies above its own rivals, at most 5 kJ more than that.", "volume_cubic_angstrom_per_atom": 14.865, "density_g_per_cm3": 10.078, "structure_before_relaxing": {"cell_angstrom": [[6.732, 0.0, 0.0], [-1.4581, 6.5722, 0.0], [-2.6429, -3.2813, 7.4176]], "symbols": ["Bi", "In", "Bi", "In", "In", "In", "In", "In", "In", "Ni", "Ni", "Ni", "Ni", "Ni", "Ni", "Ni", "Ni", "Ni", "Ni", "Ni", "Ni", "Ni"], "fractional_positions": [[0.02188, 0.75256, 0.1928], [0.55794, 0.82403, 0.38197], [0.95373, 0.71295, 0.66668], [0.44024, 0.17093, 0.1928], [0.04627, 0.28705, 0.33332], [0.5, 0.5, 0.0], [0.97812, 0.24744, 0.8072], [0.55976, 0.82907, 0.8072], [0.44206, 0.17597, 0.61803], [0.2183, 0.45364, 0.1564], [0.5, 0.5, 0.5], [0.22005, 0.45583, 0.67587], [0.70276, 0.93809, 0.1564], [0.77995, 0.54417, 0.32413], [0.23508, 0.73508, 0.5], [0.241, 0.73935, 0.98035], [0.29724, 0.06191, 0.8436], [0.759, 0.26065, 0.01965], [0.7817, 0.54636, 0.8436], [0.76492, 0.26492, 0.5], [0.0, 0.0, 0.0], [0.0, 0.0, 0.5]]}, "structure_after_relaxing": {"cell_angstrom": [[6.7527, -0.0143, 0.0201], [-1.4766, 6.568, 0.0156], [-2.6219, -3.2497, 7.3594]], "symbols": ["Bi", "In", "Bi", "In", "In", "In", "In", "In", "In", "Ni", "Ni", "Ni", "Ni", "Ni", "Ni", "Ni", "Ni", "Ni", "Ni", "Ni", "Ni", "Ni"], "fractional_positions": [[0.02024, 0.75021, 0.19007], [0.56339, 0.82379, 0.38389], [0.9597, 0.70359, 0.66648], [0.44311, 0.17485, 0.19053], [0.04274, 0.28984, 0.33281], [0.49242, 0.49624, -0.00245], [0.97884, 0.25206, 0.80983], [0.55753, 0.83152, 0.81214], [0.44229, 0.17534, 0.61734], [0.22269, 0.4544, 0.16031], [0.49659, 0.49772, 0.49844], [0.22399, 0.45171, 0.67457], [0.70097, 0.94152, 0.16005], [0.77769, 0.54441, 0.32134], [0.24606, 0.7369, 0.50108], [0.25021, 0.74353, 0.98369], [0.29279, 0.0618, 0.84015], [0.75526, 0.26138, 0.01796], [0.77075, 0.54165, 0.84002], [0.76068, 0.25581, 0.49698], [-0.00121, 0.00609, 0.00195], [0.00328, 0.00569, 0.5028]]}, "additives_sites": "One ordered arrangement, the lowest that the learned potential PET-MAD found on relaxing candidates. It also gave the starting volume.", "unused_percentage": "Where the design's additive is \"none\", nothing is added, and the percentage beside it has no effect.", "run_times": ["search of arrangements with the learned potential PET-MAD (22 atoms): 37 s on 16 vCPUs (AMD EPYC).", "r²SCAN relaxation of the cell (22 atoms): 3,846 s on 16 vCPUs (Intel Xeon).", "r²SCAN relaxation of the cell (22 atoms): 655 s on 60 vCPUs (AMD EPYC).", "r²SCAN bands in the DFT code (22 atoms): 127 s on 60 vCPUs (AMD EPYC)."]}